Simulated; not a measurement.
{"property": "formation energy and charge levels of a defect in a 2D semiconductor or insulator", "host": "monolayer HfSe₂ (1T)", "formula": "HfSe2", "defect": "an adatom of Sb", "symbol": "Sb_ad", "series": ["Adatoms on monolayer HfSe₂, with what is put in changing", "Monolayers with Sb as an adatom, with the host changing"], "method": "Plane-wave PAW DFT in our DFT code, on a free-standing monolayer that repeats only in its plane, with no symmetry and no vibrations. r²SCAN+rVV10 made 101 rough relaxations in a cell of 36 sites at one k-point, from different sites, remade bonds, random moves and net spins, and from the lowest neutral shapes among 120 relaxations in the learned potential PET-MAD and in another. r²SCAN+rVV10 relaxed the lowest few at each charge in the main cell of 108 sites at Γ, and HSE06, which has no dispersion here, relaxed the lowest few of those, and each charge's shape at the next. r²SCAN+rVV10 also tried HSE06's lowest. rev-vdW-DF2 relaxed only r²SCAN+rVV10's lowest, or failing that HSE06's. Each of these three functionals has its own lattice, which is held. Forces were brought under 0.025 eV/Å. The charges from −2 to +2 were tried. The screened hybrid is a single point on HSE06's structure. It is r²SCAN with a share of exact exchange that follows the sheet's calculated screening, from 8% at short range to 100% at long range. Spin–orbit coupling is only in the values that name it, which are single points with any moment along the normal. Each listed charge's lowest state in the main cell was tested by our DFT code's search for lower electronic states. A charged cell is corrected to a lone defect by our own form of the dielectric-slab correction (after Komsa and others, Phys. Rev. X 4, 031044), with r²SCAN+rVV10's static polarisabilities and the far atoms' potentials.", "lab_check_and_known_error": "This kind missed its lab check for levels, sites and ionisation energies, and passed it for the type of doping. The levels were measured by tunnelling in Mo and W dichalcogenides on substrates, while these sheets are free, and are themselves uncertain by 0.1 to 0.35 eV. With spin–orbit shifts added, HSE06's one-electron levels missed 21 measured depths by 0.30 eV on average (14% of the gap, against a mark of 10%), mostly by being shallower, and ordered 87% of clearly different pairs rightly. Its charge transition levels missed 12 by 0.29 eV (15%), the screened hybrid's by 0.27 (14%), and both ordered only 55% rightly. HSE06 had the measured type of doping in 24 of 26 cases, and the site, shape or spin in 10 of 14, some of them measured on thicker crystals, and two hosts' ionisation energies missed by 3% on average. Before doubtful measurements were set aside those were 25 of 29, 10 of 15 and, for three hosts, 6%. No formation energy was checked against a measurement. In r²SCAN+rVV10, and mostly in Mo and W dichalcogenides, a cell about twice as large moved formation energies and levels by 0.02 eV on average (under 1% of the mean energy or gap), though a shallow carrier's can move by 0.2. In that functional VASP repeated 49 formation energies to 0.02 eV on average (0.7% of their mean size), and 99 levels to under 0.01 eV (0.3% of the gap). In 59 cases from across this kind, a search with three times the starts found an HSE06 state that was over 0.1 eV lower (4% of a typical gap) at 10 of 195 charges, by up to 0.85 eV, though at none in a Mo or W dichalcogenide.", "definitions": "A defect counts as named while its guests stay near their sites and no other atom leaves its own by most of a bond. Other defects of the same atoms, such as swaps, weren't searched in full. Charge transition levels are thermodynamic, between the lowest shapes and spins found at each charge, and include the weakly screened energy of charging a sheet in vacuum. Of the band gaps, only the screened hybrid's and G₀W₀'s have that energy too, so a level just beyond another method's edge (a negative depth) can be inside a free sheet's gap. The screened hybrid's depths can be a few tenths of an eV too large, as its gap is mostly wider than G₀W₀'s and lacks spin–orbit coupling. A substrate or a dielectric would narrow the gap, and make donors and acceptors shallower. A carrier spreads over the cell if its mean weight on the outer half of the atoms is over 60% of that on all. A charge that is only such a carrier isn't counted, and a method that doesn't hold a charge has no value for its levels. A defect that is positive at mid-gap acts as a donor, and one that is negative as an acceptor, while a neutral one may still be a deep trap. There two charges are given where a level lies within 0.1 eV, and a neutral defect's spread carrier counts as given up. The screening length is 2π times the in-plane polarisability. One-electron levels are Kohn–Sham eigenvalues above that method's valence band, aligned by the far atoms with no charge correction. They're among the ten bands on either side of the last filled one, less those that spread over the cell. Without spin or spin–orbit coupling each holds two electrons. HSE06's solid reservoirs have r²SCAN+rVV10's cells, which are scaled to its own minimum unless they hold layers, chains or molecules. In a limit that is rich in one of the host's elements, the monolayer sets the other's, and no further compound is considered. A method in which the monolayer is unstable against its elements has no such limits. Heights count from the bent sheet, and nearest atoms are in Å from the defect's middle, with z along the normal. Moments are Hirshfeld's. A small v is a vacancy.", "notes": ["Sb_ad(0) ended with another shape in rev-vdW-DF2 than it started with.", "At the charge -2, r²SCAN+rVV10 didn't hold a further electron at the defect.", "In HSE06 the charge -1 is stable over less than 0.15 eV, which is within the method's error."], "host_values": {"lattice_constants_Å": {"HSE06": [3.771], "r²SCAN+rVV10": [3.755], "rev-vdW-DF2": [3.75]}, "bonds_in_HSE06_Å": {"Hf–Se": [2.68]}, "band_gap_eV": {"HSE06": 1.36, "screened hybrid": 2.06, "r²SCAN+rVV10": 0.95, "rev-vdW-DF2": 0.57, "r²SCAN+rVV10 with spin–orbit coupling": 0.78, "G₀W₀ from r²SCAN, on HSE06's structure": 2.03}, "valence_band_from_the_vacuum_eV": {"HSE06": -6.14, "screened hybrid": -6.49, "r²SCAN+rVV10": -5.9, "rev-vdW-DF2": -5.69, "r²SCAN+rVV10 with spin–orbit coupling": -5.71}, "static_screening_length_in_r²SCAN+rVV10_Å": 133.8, "formation_energy_eV_per_formula_unit": {"HSE06": -4.65, "r²SCAN+rVV10": -4.4, "rev-vdW-DF2": -3.82}}, "formation_energy_when_neutral_eV": {"from solid Sb (R-3m)": {"HSE06": 2.21, "r²SCAN+rVV10": 2.26, "rev-vdW-DF2": 2.02}}, "energy_released_as_the_free_neutral_atom_joins_the_sheet_eV": {"HSE06": 0.28, "r²SCAN+rVV10": 0.53, "rev-vdW-DF2": 0.91}, "charge_with_the_Fermi_level_at_mid_gap": {"HSE06": "+1", "screened hybrid": "+1", "r²SCAN+rVV10": "+1", "rev-vdW-DF2": "+1 or 0"}, "charges_stable_within_the_gap": {"HSE06": [2, 1, 0, -1], "screened hybrid": [2, 1, 0, -1]}, "charge_transition_levels": [{"transition": "(+2/+1)", "from_the_vacuum_eV": {"HSE06": -5.9, "screened hybrid": -5.9, "r²SCAN+rVV10": -5.88, "rev-vdW-DF2": -6.01, "r²SCAN+rVV10 with spin–orbit coupling": -5.89}, "above_the_valence_band_eV": {"HSE06": 0.23, "screened hybrid": 0.6, "r²SCAN+rVV10": 0.01, "rev-vdW-DF2": -0.32, "r²SCAN+rVV10 with spin–orbit coupling": -0.17}, "below_the_conduction_band_eV": {"HSE06": 1.13, "screened hybrid": 1.46, "r²SCAN+rVV10": 0.94, "rev-vdW-DF2": 0.89, "r²SCAN+rVV10 with spin–orbit coupling": 0.95}}, {"transition": "(+1/0)", "from_the_vacuum_eV": {"HSE06": -5.26, "screened hybrid": -5.34, "r²SCAN+rVV10": -5.32, "rev-vdW-DF2": -5.32, "r²SCAN+rVV10 with spin–orbit coupling": -5.31}, "above_the_valence_band_eV": {"HSE06": 0.87, "screened hybrid": 1.15, "r²SCAN+rVV10": 0.58, "rev-vdW-DF2": 0.37, "r²SCAN+rVV10 with spin–orbit coupling": 0.4}, "below_the_conduction_band_eV": {"HSE06": 0.49, "screened hybrid": 0.91, "r²SCAN+rVV10": 0.37, "rev-vdW-DF2": 0.19, "r²SCAN+rVV10 with spin–orbit coupling": 0.38}}, {"transition": "(0/-1)", "caution": "Some of these results are doubtful; see the notes after them.", "from_the_vacuum_eV": {"HSE06": -4.84, "screened hybrid": -4.8, "r²SCAN+rVV10": -4.81, "rev-vdW-DF2": -5.02, "r²SCAN+rVV10 with spin–orbit coupling": -4.79}, "above_the_valence_band_eV": {"HSE06": 1.3, "screened hybrid": 1.7, "r²SCAN+rVV10": 1.08, "rev-vdW-DF2": 0.67, "r²SCAN+rVV10 with spin–orbit coupling": 0.93}, "below_the_conduction_band_eV": {"HSE06": 0.06, "screened hybrid": 0.36, "r²SCAN+rVV10": -0.13, "rev-vdW-DF2": -0.11, "r²SCAN+rVV10 with spin–orbit coupling": -0.14}, "notes_on_the_results": {"caution": ["The defect overlaps its images, so this value depends on the cell's size. In r²SCAN+rVV10 it moves by +0.20 eV from Γ to the zone's boundary."]}}], "agreement_of_the_methods": "HSE06, r²SCAN+rVV10 and rev-vdW-DF2 agree on the sign of the formation energy from the elements, and span 0.24 eV, or 11% of the largest. HSE06, screened hybrid, r²SCAN+rVV10 and rev-vdW-DF2 agree on its charge at mid-gap, though a level lies close to there. From the vacuum, the 4 functionals' (+2/+1) levels span 0.13 eV, or 10% of HSE06's gap. From the vacuum, the 4 functionals' (+1/0) levels span 0.08 eV, or 6% of HSE06's gap. From the vacuum, the 4 functionals' (0/-1) levels span 0.22 eV, or 16% of HSE06's gap.", "states": [{"charge": 2, "method": "HSE06", "net_spin_μB": 1, "structure": "One Sb lies 1.78 Å beyond the sheet's outer plane of atoms, bridging two atoms, with 2 Se at 2.59 Å and 1 Hf at 3.61 Å.", "largest_moments_μB": ["Sb 0.76"], "Bader_charges_e": ["Sb +0.89"], "one_electron_levels_in_the_gap_eV": {"HSE06": ["1.21: down, empty, 37% on Sb, 32% on Se, 31% on Hf"], "r²SCAN+rVV10 with spin–orbit coupling": ["0.62: empty"]}, "charge_correction_eV": 2.0, "nearest_atoms": ["Sb 0.00 0.00 3.26", "Se 1.87 -0.31 1.49", "Se -1.87 -0.31 1.49", "Se 0.00 2.97 1.45", "Hf 0.00 0.90 -0.23", "Se 0.00 -3.55 1.49"], "next_states_found": [{"higher_by_eV": {"HSE06": 0.25}, "net_spin_μB": 1, "structure": "One Sb lies 1.34 Å beyond the sheet's outer plane of atoms, in line with a site of Hf along the normal, with 3 Se at 2.65 and 2.67 (×2) Å and 1 Hf at 2.96 Å."}]}, {"charge": 1, "method": "HSE06", "net_spin_μB": 0, "structure": "One Sb lies 1.62 Å beyond the sheet's outer plane of atoms, with 2 Se at 2.60 Å and 1 Hf at 2.96 Å. The sheet bends by 0.2 Å across the cell.", "Bader_charges_e": ["Sb +0.54"], "one_electron_levels_in_the_gap_eV": {"HSE06": ["0.09: filled, 45% on Se, 34% on Sb, 21% on Hf"], "r²SCAN+rVV10 with spin–orbit coupling": []}, "charge_correction_eV": 0.52, "nearest_atoms": ["Sb 0.00 0.00 3.31", "Se 1.99 -0.65 1.77", "Se -1.99 -0.65 1.77", "Hf 0.00 0.77 0.45", "Se 0.00 3.12 1.70"], "next_states_found": [{"higher_by_eV": {"HSE06": 0.05}, "net_spin_μB": 2, "structure": "One Sb lies 2.50 Å beyond the sheet's outer plane of atoms, in line with a site of Se along the normal, with 1 Se at 2.57 Å."}]}, {"charge": 0, "method": "HSE06", "net_spin_μB": 1, "structure": "One Sb lies 1.77 Å beyond the sheet's outer plane of atoms, with 1 Se at 2.56 Å and 1 Hf at 2.97 Å. The sheet bends by 0.2 Å across the cell.", "largest_moments_μB": ["Sb 0.77"], "Bader_charges_e": ["Sb +0.25"], "one_electron_levels_in_the_gap_eV": {"HSE06": ["0.12: up, filled, 35% on Sb, 35% on Se, 29% on Hf", "0.23: up, filled, 61% on Sb, 29% on Se, 10% on Hf", "0.26: down, filled, 34% on Sb, 34% on Se, 33% on Hf"], "r²SCAN+rVV10 with spin–orbit coupling": ["0.15: filled"]}, "nearest_atoms": ["Sb 0.00 0.00 3.53", "Se 1.62 -0.94 1.78", "Hf -0.57 0.32 0.63", "Se -0.59 2.76 1.79", "Se -2.69 -0.88 1.79"], "next_states_found": [{"higher_by_eV": {"HSE06": 0.24}, "net_spin_μB": 3, "structure": "One Sb lies 3.39 Å beyond the sheet's outer plane of atoms, in line with a site of Se on the sheet's far side along the normal, with 3 Se at 4.03 (×2) and 4.04 Å. No covalent bond's length joins the Sb to the sheet."}, {"higher_by_eV": {"HSE06": 0.26}, "net_spin_μB": 1, "structure": "One Sb lies 1.61 Å beyond the sheet's outer plane of atoms, with 2 Se at 2.59 Å and 1 Hf at 2.97 Å. The sheet bends by 0.1 Å across the cell."}]}, {"charge": -1, "method": "HSE06", "net_spin_μB": 0, "structure": "One Sb lies 1.16 Å beyond the sheet's outer plane of atoms, with 2 Se at 2.58 and 2.85 Å and 2 Hf at 2.83 and 3.12 Å. The sheet bends by 0.4 Å across the cell.", "Bader_charges_e": ["Sb -0.01"], "one_electron_levels_in_the_gap_eV": {"HSE06": ["0.07: filled, 48% on Se, 29% on Hf, 22% on Sb", "0.27: filled, 36% on Se, 33% on Hf, 31% on Sb"], "r²SCAN+rVV10 with spin–orbit coupling": ["0.06 (×2): filled"]}, "charge_correction_eV": 0.41, "nearest_atoms": ["Sb 0.00 0.00 3.07", "Se -1.77 1.56 2.02", "Hf -1.22 -0.99 0.71", "Se 0.95 -2.45 1.96", "Hf 0.60 2.05 0.79", "Se 2.91 1.07 1.94", "Hf 2.59 -1.07 0.31", "Se 0.56 0.07 -0.97", "Se -3.28 -2.17 1.92"], "next_states_found": [{"higher_by_eV": {"HSE06": 0.03}, "net_spin_μB": 0, "structure": "One Sb lies 1.14 Å beyond the sheet's outer plane of atoms, in a hollow, with 2 Se at 2.69 Å and 3 Hf at 2.79 and 3.50 (×2) Å. The sheet bends by 0.4 Å across the cell."}]}], "lowest_neutral_shapes_of_the_search": [{"method": "r²SCAN+rVV10, roughly, in the small cell", "above_the_lowest_eV": 0.0, "net_spin_μB": 1, "structure": "One Sb lies 1.75 Å beyond the sheet's outer plane of atoms, with 1 Se at 2.55 Å and 1 Hf at 2.98 Å."}, {"method": "r²SCAN+rVV10, roughly, in the small cell", "above_the_lowest_eV": 0.15, "net_spin_μB": 3, "structure": "One Sb lies 3.07 Å beyond the sheet's outer plane of atoms, in line with a site of Se on the sheet's far side along the normal, with 3 Se at 3.72, 3.76 and 3.78 Å. No covalent bond's length joins the Sb to the sheet."}, {"method": "r²SCAN+rVV10, roughly, in the small cell", "above_the_lowest_eV": 0.31, "net_spin_μB": 1, "structure": "One Sb lies 2.46 Å beyond the sheet's outer plane of atoms, leaning from its nearest atom, with 1 Se at 2.56 Å."}], "run_times": ["r²SCAN+rVV10 single point in our DFT code (36 atoms): 17 s on 4 vCPUs (AMD EPYC).", "r²SCAN+rVV10 rough relaxations of the search, up to eight in turn, in our DFT code, 21 runs (37 atoms): 49 to 8,312 s each on 4 vCPUs (AMD EPYC, Intel Xeon).", "relaxations with a learned potential, and not DFT (37 atoms): 4 s on one shared H100.", "relaxations with the learned potential PET-MAD, and not DFT (37 atoms): 117 s on 16 vCPUs (AMD EPYC).", "r²SCAN+rVV10 single point in our DFT code, 6 runs (108 to 109 atoms): 53 to 526 s each on 16 vCPUs (AMD EPYC, Intel Xeon).", "r²SCAN+rVV10 relaxation in our DFT code, 11 runs (109 atoms): 245 to 1,223 s each on 16 vCPUs (AMD EPYC, AMD EPYC 9755, AMD EPYC 9R45, Intel Xeon, Intel Xeon 6975P-C).", "HSE06 single point in our DFT code (108 atoms): 14 s on one H200.", "HSE06 relaxation in our DFT code, 8 runs (109 atoms): 405 to 1,221 s each on 16 vCPUs (AMD EPYC, Intel Xeon, Intel Xeon 6975P-C).", "HSE06 relaxation in our DFT code, 7 runs (109 atoms): 18 to 56 s each on one H100.", "HSE06 search for a lower electronic state in our DFT code, 6 runs (109 atoms): 44 to 72 s each on one H100.", "r²SCAN+rVV10 search for a lower electronic state in our DFT code, 6 runs (109 atoms): 340 to 1,039 s each on 16 vCPUs (AMD EPYC, Intel Xeon).", "screened hybrid single point in our DFT code (108 atoms): 35 s on one H200.", "screened hybrid single point with a search for a lower electronic state in our DFT code, 4 runs (109 atoms): 68 to 133 s each on one H100.", "rev-vdW-DF2 single point in our DFT code (108 atoms): 38 s on 16 vCPUs (AMD EPYC).", "rev-vdW-DF2 relaxation with a search for a lower electronic state in our DFT code, 4 runs (109 atoms): 238 to 536 s each on 16 vCPUs (AMD EPYC, Intel Xeon).", "r²SCAN+rVV10 spin–orbit single point in our DFT code (108 atoms): 21 s on one H100.", "r²SCAN+rVV10 spin–orbit single point with a search for a lower electronic state in our DFT code, 4 runs (109 atoms): 28 to 48 s each on one H100."]}